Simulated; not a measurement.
{"material": "amorphous W₅₂Nb₄₈", "family": "amorphous metals", "design": {"base": "W", "second": "Nb", "second_percent": 48, "third": null, "third_percent": 0, "fourth": null, "fourth_percent": 0}, "nominal_atomic_percent": {"Nb": 48.0, "W": 52.0}, "method": "One cell of this glass, which learned potentials quenched from the melt and DFT then relaxed. One cell's values scatter about the glass's. So fast a quench leaves more disorder than a real glass has, and the composition may really crystallise or unmix. VASP then calculated the cells in r²SCAN at one k-point, without spin. A cell counts as relaxed if no force is over 0.15 eV/Å. For the moduli, our DFT code relaxed the atoms of this cell further, to a tolerance of 0.01 eV/Å, in r²SCAN at one k-point, at VASP's volume and with spin treated as in VASP. No atom moved by more than 0.09 Å. Our DFT code then relaxed the atoms again under each of six strains, at ±1%. A cell gives no moduli if an atom then moves by over 0.15 Å. One k-point is coarse for a metal, so a finer mesh could move the moduli either way. The moduli are Voigt's averages, an upper bound. Neighbours are counted within the mean of their solid-angle shells, and their means are over the atoms. The mean bond length averages each kind of bond's median. The formation energy is from the elements' crystals and molecules, whose runs had their own cutoff and k-meshes, with no correction.", "check_against_measurements": {"summary": "Against measurements on amorphous metals, this method's mean error, and its root-mean-square error in a change, were: density 3% high and 9% (31 cases); Young's modulus 9% low and 17% (58 cases, and 2 with no value). Over amorphous materials of all sorts, they were 1% high and 2% for 50 bond lengths, and 1% high and 13% for 53 coordination numbers. No formation energy or thermal conductivity was compared. Magnetisations were compared almost only for alloys rich in Fe, Co and Ni. The spins start parallel, so a dilute alloy can keep a moment here and really be no ferromagnet, as Co₄₅Y₅₅ did, with 0.12 T. Moduli for which DFT relaxed the atoms under strain, as here, weren't compared with measurements. In those that were, a learned potential proposed how the atoms shift, which relaxes them less fully, and so gives stiffer values. So this record's method is probably further below measured moduli, on average, than that comparison shows.", "properties": {"density": {"bar": "missed, with an error in a change of 9%, against a bar of 5.5% and 80% for predicting no change", "least_change_taken_as_resolved": "10%"}, "Young's modulus": {"bar": "unchecked", "least_change_taken_as_resolved": "22%"}}}, "atoms_in_the_cell": {"Nb": 48, "W": 52}, "density_g_per_cm3": 13.324, "youngs_modulus_gpa": 135.879, "mean_coordination": 12.82, "mean_bond_length_angstrom": 2.947, "formation_energy_ev_per_atom": 0.291, "bulk_modulus_gpa": 216.465, "shear_modulus_gpa": 48.689, "failures": [], "structure_from_the_learned_potential": {"cubic_cell_side_angstrom": 12.033, "positions_angstrom": {"Nb": [[8.674, 1.901, 10.697], [10.094, 11.354, 10.27], [9.304, 6.981, 0.415], [8.842, 4.211, 8.62], [6.651, 11.74, 5.658], [0.139, 7.898, 6.104], [1.928, 5.735, 11.62], [3.599, 9.823, 2.112], [9.888, 7.18, 5.206], [9.357, 5.316, 2.993], [2.542, 8.551, 6.756], [1.64, 11.835, 3.591], [6.843, 6.72, 4.539], [8.39, 2.745, 1.589], [10.906, 10.04, 4.059], [4.853, 3.119, 2.208], [8.856, 0.415, 8.112], [1.957, 5.668, 6.601], [6.616, 2.035, 9.015], [4.702, 6.415, 6.667], [0.378, 9.851, 8.9], [7.129, 4.17, 11.355], [1.364, 1.596, 1.732], [1.084, 7.218, 9.138], [4.333, 0.52, 3.272], [6.205, 6.941, 11.518], [0.643, 10.557, 1.469], [3.555, 7.833, 11.539], [7.733, 2.121, 6.216], [2.216, 4.402, 1.957], [4.526, 4.789, 11.812], [2.125, 10.02, 11.151], [1.015, 0.399, 10.778], [10.826, 1.323, 0.2], [6.192, 8.424, 1.752], [11.748, 5.69, 1.311], [8.062, 9.497, 8.77], [5.689, 8.922, 6.546], [5.22, 9.906, 11.171], [6.808, 5.527, 1.927], [3.781, 10.8, 5.473], [4.068, 7.953, 4.153], [3.612, 3.689, 7.081], [5.878, 1.602, 0.055], [8.332, 9.406, 5.665], [1.768, 6.32, 4.049], [4.122, 0.315, 10.154], [11.396, 3.212, 2.351]], "W": [[10.06, 7.356, 7.916], [11.155, 5.742, 10.223], [10.403, 0.497, 2.738], [4.371, 3.243, 9.696], [2.94, 2.537, 11.752], [2.067, 1.919, 8.909], [3.65, 9.304, 8.99], [7.519, 6.785, 7.26], [10.345, 2.626, 6.73], [6.066, 5.116, 9.043], [3.699, 6.218, 9.209], [5.029, 2.191, 5.047], [7.139, 11.648, 10.499], [10.389, 10.053, 7.269], [4.21, 6.362, 1.923], [9.652, 0.1, 5.382], [1.864, 7.655, 1.778], [7.032, 3.813, 3.968], [0.141, 8.072, 11.876], [8.322, 10.685, 3.04], [6.285, 4.276, 6.536], [6.034, 9.852, 3.888], [4.422, 4.866, 4.232], [11.947, 1.496, 4.811], [10.264, 9.905, 0.864], [7.224, 1.029, 3.339], [3.318, 0.046, 0.785], [8.315, 6.694, 9.923], [0.439, 3.41, 11.581], [1.574, 4.473, 9.212], [2.39, 1.122, 6.038], [2.485, 11.403, 8.14], [2.232, 3.104, 4.28], [9.491, 2.684, 4.175], [11.206, 2.663, 9.336], [8.863, 4.81, 5.871], [1.568, 9.186, 4.044], [6.033, 11.197, 1.317], [8.475, 0.046, 0.752], [0.848, 3.131, 6.857], [0.715, 10.816, 6.067], [8.691, 8.117, 2.832], [5.847, 7.965, 9.13], [8.01, 9.37, 11.802], [4.621, 1.237, 7.507], [11.858, 0.535, 7.768], [11.354, 7.882, 2.7], [10.32, 8.612, 10.21], [9.835, 4.205, 11.792], [5.779, 11.02, 8.257], [11.624, 4.65, 4.767], [11.366, 5.176, 7.475]]}}, "structure_relaxed_by_dft": {"cubic_cell_side_angstrom": 12.044, "positions_angstrom": {"Nb": [[8.669, 1.909, 10.765], [10.112, 11.43, 10.277], [9.327, 7.003, 0.375], [8.748, 4.085, 8.677], [6.765, 11.603, 5.737], [0.014, 8.065, 6.138], [1.982, 5.724, 11.545], [3.603, 9.824, 2.154], [10.034, 6.897, 5.023], [9.309, 5.258, 2.941], [2.514, 8.583, 6.744], [1.711, 11.826, 3.65], [6.824, 6.692, 4.5], [8.356, 2.697, 1.615], [11.019, 10.081, 4.026], [4.745, 3.042, 2.265], [8.804, 0.571, 8.205], [1.952, 5.765, 6.531], [6.509, 2.125, 9.121], [4.763, 6.458, 6.683], [0.372, 9.888, 8.932], [7.181, 4.191, 11.344], [1.431, 1.603, 1.787], [1.11, 7.299, 9.103], [4.433, 0.397, 3.315], [6.312, 6.922, 11.528], [0.679, 10.639, 1.396], [3.626, 7.808, 11.539], [7.64, 2.133, 6.278], [2.169, 4.433, 1.942], [4.588, 4.768, 11.891], [2.182, 9.995, 11.117], [1.052, 0.414, 10.891], [10.836, 1.277, 0.241], [6.19, 8.329, 1.754], [11.762, 5.737, 1.244], [8.104, 9.579, 8.591], [5.714, 8.932, 6.553], [5.216, 9.926, 11.239], [6.843, 5.423, 1.848], [3.777, 10.755, 5.448], [4.027, 7.904, 4.176], [3.607, 3.762, 7.093], [5.836, 1.549, 0.11], [8.517, 9.112, 5.605], [1.524, 6.324, 3.978], [4.051, 0.31, 10.176], [11.372, 3.205, 2.349]], "W": [[10.104, 7.466, 7.86], [11.173, 5.775, 10.234], [10.444, 0.515, 2.809], [4.172, 3.293, 9.707], [2.934, 2.536, 11.83], [2.004, 1.913, 8.908], [3.71, 9.274, 8.938], [7.593, 6.798, 7.216], [10.329, 2.608, 6.804], [6.047, 5.159, 9.042], [3.66, 6.254, 9.165], [4.969, 2.166, 5.066], [7.11, 11.666, 10.495], [10.432, 10.278, 7.247], [4.205, 6.357, 1.937], [9.627, 0.108, 5.481], [1.845, 7.623, 1.751], [6.958, 3.773, 3.985], [0.175, 8.132, 11.824], [8.429, 10.711, 3.146], [6.254, 4.309, 6.543], [6.109, 9.796, 3.86], [4.344, 4.891, 4.257], [11.961, 1.465, 4.855], [10.268, 9.908, 0.802], [7.26, 0.992, 3.445], [3.368, 0.052, 0.806], [8.389, 6.755, 9.832], [0.416, 3.424, 11.633], [1.49, 4.5, 9.17], [2.447, 1.157, 6.069], [2.483, 11.424, 8.146], [2.21, 3.157, 4.313], [9.47, 2.652, 4.216], [11.192, 2.752, 9.357], [8.793, 4.748, 5.859], [1.54, 9.159, 4.023], [6.146, 11.145, 1.397], [8.49, 12.042, 0.783], [0.836, 3.158, 6.862], [0.76, 10.875, 6.116], [8.705, 8.128, 2.799], [5.977, 8.006, 9.149], [8.017, 9.372, 11.604], [4.643, 1.255, 7.527], [11.89, 0.573, 7.846], [11.312, 7.982, 2.546], [10.334, 8.677, 10.196], [9.874, 4.218, 11.872], [5.798, 11.067, 8.288], [11.561, 4.485, 4.819], [11.338, 5.217, 7.477]]}}, "run_times": ["tight r²SCAN relaxation in our DFT code, 6 runs (100 atoms): 20 to 118 s each on 16 vCPUs (AMD EPYC, Intel Xeon).", "r²SCAN relaxations in our DFT code at a strain of each sign, 23 runs (100 atoms): 49 to 187 s each on 16 vCPUs (AMD EPYC, Intel Xeon)."]}